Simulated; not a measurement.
{"formula": "KNaYF5", "space_group": "C2/c", "property": "band gap", "method": {"name": "HSE06, without phonons or spin–orbit coupling, but for the values that name the coupling", "program": "dft"}, "structure": {"cell": {"a": 7.282, "b": 10.54, "c": 8.207, "beta": 110.82}, "sites": [["K", "4e", 0, 0.3398, 0.25], ["Na", "4e", 0, 0.6809, 0.25], ["Y", "4a", 0, 0, 0], ["F", "4e", 0, 0.0767, 0.25], ["F", "8f", 0.1067, 0.185, 0.6052], ["F", "8f", 0.1955, 0.4493, 0.9331]], "relaxed_in": "r²SCAN", "starting_structure": "a calculated one from the Alexandria database"}, "values": {"band_gap_eV": 8.45, "gap_type": "direct", "valence_top_at": "Γ", "conduction_bottom_at": "Γ", "least_direct_gap_eV": 8.45, "band_gap_with_spin_orbit_eV": 8.45}, "ground_state": {"method": "r²SCAN", "program": "dft", "energy_above_hull_meV_per_atom": 92, "band_gap_eV": 7.13, "magnetic_order": "none"}, "notes_on_the_results": {"notes": ["Spin–orbit coupling doesn't change the gap in r²SCAN on this structure, and so is taken not to change HSE06's."], "on_the_method": {"known_error": "In our tests on 19 halides to which it gave over 6 eV, HSE06 was 2 eV narrower than the measured gap on average."}}, "run_times": {"this_property": ["HSE06 single point with band energies (16 atoms, 3×3×3 k-mesh, bands at 5 k-points): 20 s on 16 vCPUs (Intel Xeon).", "r²SCAN+SOC single point with band energies (16 atoms, 30 k-points, with a search for the band edges over many further k-points): 19 s on 16 vCPUs (Intel Xeon).", "Together these used 10 vCPU-minutes.", "Of these, the runs added for a study of the band edges with spin–orbit coupling (methods run: r²SCAN+SOC) used 5.1 vCPU-minutes.", "A calculation may also rest on runs that weren't added for it."]}}